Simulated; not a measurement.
{"formula": "Tm6UO12", "space_group": "R-3", "property": "point defect", "of": {"defect": "Nb on U's site"}, "method": {"name": "DD-RSH-CAM supercell at one k-point, with the atoms held where r²SCAN left them after a search in PBEsol, and corrected for its size", "program": "VASP 6.6.1, with our DFT code for the band gap and the permittivities, and pydefect 0.10.1 for the correction", "known_error": "Four deep acceptors' levels were 0.4 to 1.2 eV deeper than measured."}, "notes": ["Charges from +1 to −1 were calculated, in a supercell of 76 atoms whose images lie 9.8 Å apart. There, at one mean-value k-point, away from Γ, VASP relaxed nine defect structures with PBEsol, and then, with r²SCAN, the best at each charge that the defect held. A relaxation stops, often at its first step in the second functional, once it is predicted to gain under 4 meV more in the first or 8 meV in the second, and that gain is counted. One that runs out of steps may have up to 50 meV left. The size correction (after Kumagai and Oba) uses a static permittivity of 13.9 to 15.1 by axis.", "Where Nb has a partly filled d or f shell, its levels are less sure, since its structures and spins come from semilocal functionals, and a hybrid too can misplace such a shell. Much of the conduction-band bottom lies on U, whose 5f levels r²SCAN misplaces, so the defect's levels are less sure than usual.", "This Nb has no valence electron left to give once the defect's charge is −1, so at +1 the further holes are on the host's atoms. Only the nearest neighbours are listed, so longer bonds may be left out.", "The remaining notes are on the crystal's structure and ground state.", "Tm is calculated as trivalent, with its 4f electrons held in the core, so their moment and levels are left out. Its PAW file is pslibrary's, regenerated with an added f projector that was set by agreement with VASP.", "Tm's empty 4f level may really lie below the conduction band, and narrow the gap.", "Where empty 5f levels set the gap, that in r²SCAN can be far narrower than a hybrid functional's, and we haven't tested it against measurement.", "With spin–orbit coupling a gap in r²SCAN is usually too narrow, so it needn't be nearer the real one than the gap without.", "The ground state's values with spin–orbit coupling are our DFT code's without it, plus the changes that VASP finds in r²SCAN, since our DFT code can't add it with our PAW files that hold 4f electrons in the core."], "caution": "Some of these results are doubtful; see the notes after them.", "values": {"host_band_gap_eV": 5.3, "stable_charges": [1, 0, -1], "transition_levels": [{"charges": "+1/0", "above_valence_band_eV": 1.77, "below_conduction_band_eV": 3.53}, {"charges": "0/-1", "above_valence_band_eV": 1.89, "below_conduction_band_eV": 3.4}]}, "structure": {"cell": {"a": 9.787, "c": 9.18}, "sites": [["Tm", "18f", 0.0356, 0.2499, 0.6403], ["U", "3a", 0, 0, 0], ["O", "18f", 0.029, 0.2187, 0.3964], ["O", "18f", 0.0331, 0.1976, 0.8851]], "relaxed_in": "r²SCAN", "starting_structure": "a calculated one from the Open Quantum Materials Database"}, "ground_state": {"method": "r²SCAN", "program": "our DFT code", "energy_above_hull_meV_per_atom": 0, "magnetic_order_without_4f_moments": "none"}, "notes_on_the_results": {"notes": ["VASP then ran DD-RSH-CAM on three of the defect's structures and on the perfect cell, with the atoms held. Those are the states that were stable in r²SCAN or might become so, with any other spin that lay lowest in PBEsol but that neither of the two could hold, and the hybrid hasn't tested any other charge. The valence-band top is the perfect cell's highest level, moved by r²SCAN's step from its k-point to the true top, and the gap of 5.3 eV is DD-RSH-CAM's by our DFT code. These values leave out spin–orbit coupling, which narrows the ground state's gap by 0.18 eV. The 4f electrons of Tm are held in the core, so any band edge, level or trapping that they would bring is left out. DD-RSH-CAM's share of exact exchange falls from 100% at short range to 24% at long range, which is the inverse of the crystal's electronic permittivity, and is half way between at 0.3 Å. Where a band edge is made of f levels, DD-RSH-CAM's gap can be far too wide. In our tests of CeO₂ and ThO₂, whose f shells are empty, it is 5.0 and 7.3 eV, where HSE06 gives 3.6 and 6.1.", "As the Fermi level rises through the gap, the defect's charge goes from +1 to 0, then −1. (+1/0) lies 1.77 eV above the valence-band top and 3.53 eV below the conduction-band bottom. (0/−1) lies 1.89 eV above the valence-band top and 3.40 eV below the conduction-band bottom.", "Counting from the valence-band top, the study from r²SCAN's energies, in HSE06's gap of 3.7 eV, has (+1/0) unsettled at 0.47 eV; (0/−1) at 0.92 eV. That puts (0/−1) 2.79 eV below HSE06's conduction-band bottom. That study's energy at a charge of 0 isn't plain r²SCAN's, whose self-interaction tends to spread a carrier. The trapped hole's energy is taken from its orbital, as calculated in the same structure without that carrier.", "At a charge of −1, it has 6 O at 2.03 Å, where U had 6 O at 2.08 Å. At a charge of 0, with one unpaired electron and 74% of the atoms' spin on one O, it has 6 O at 1.92 to 2.22 Å, where U had 6 O at 2.08 Å. At a charge of +1, it has 6 O at 1.87 to 2.20 Å, where U had 6 O at 2.08 Å, and lies 0.4 Å off the site, and two O have formed a bond of 1.53 Å.", "At a charge of +1, DD-RSH-CAM leaves a force of 0.8 eV/Å, net of any in the perfect cell, on an atom, so that state might gain up to some tenths of an eV by relaxing. With self-interaction taken out, the study in r²SCAN traps a hole 0.92 eV from the valence-band top, at a charge of 0. Methods can differ by half an eV or more on such a carrier, even on one structure.", "The charge 0 is stable by only 0.06 eV, which is within this method's error, so it may not be stable at all. In the study in r²SCAN, the last hole at a charge of +1 is bound hardly more deeply, if at all, than one that traps itself in the perfect crystal, which gains 0.65 eV with its self-interaction avoided. So it may belong or pass to the host, and that charge may not be stable.", "The remaining notes are on the crystal's structure and ground state.", "The ground state's band edges weren't searched for again with spin–orbit coupling, so its gap with that may be too wide."]}, "run_times": {"this_property": ["Our DFT code, r²SCAN DFPT permittivity and Born charges with their ground state (19 atoms, 81 k-points, 200-point k-mesh for the field's response in a reduced basis): 3.1 min on 16 vCPUs (AMD EPYC).", "Our DFT code, RPA@r²SCAN dielectric matrix at one q-point with its ground state (19 atoms, 4 k-points, 1,059 empty bands, 150 eV screening cutoff): 20 s on 16 vCPUs (AMD EPYC).", "Our DFT code, DD-RSH-CAM single point (19 atoms, 54 k-points): 85 s on 16 vCPUs (AMD EPYC).", "Our DFT code, DD-RSH-CAM's screened stand-in single point with band energies (19 atoms, 54 k-points, bands at 1 k-point): 2.0 min on 16 vCPUs (AMD EPYC).", "Our DFT code, r²SCAN single point (19 atoms, 54 k-points): 11 s on 4 vCPUs (AMD EPYC).", "Our DFT code, HSE06 single point with band energies (19 atoms, 54 k-points, bands at 1 k-point): 93 s on 16 vCPUs (AMD EPYC).", "Our DFT code, r²SCAN single point with band energies (19 atoms, 100 k-points, bands at 4 k-points): 16 s on 4 vCPUs (AMD EPYC).", "Our DFT code, r²SCAN DFPT Γ-point phonons, permittivity and Born charges with their ground state (19 atoms, 81 k-points, 200-point k-mesh for the field's response in a reduced basis): 10 min on 16 vCPUs (AMD EPYC).", "pydefect, finite-size charge corrections, 16 runs: 2 to 3 s each on 4 vCPUs (AMD EPYC), summing to 37 s.", "Its runs, timed or not, include those on the perfect crystal, and the semilocal search for the defect's structures."]}}